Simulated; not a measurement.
{"formula": "Ni3GeS4", "space_group": "C2", "property": "band gap", "method": {"name": "HSE06, without phonons or spin–orbit coupling", "program": "dft", "known_error": "In our tests on 44 magnetic insulators of 3d metals, HSE06 missed the measured gap, mostly an edge of absorption, by 0.7 eV on average, and was usually too wide."}, "notes": ["Whether the gap is direct is judged in the zone of the magnetic cell, which is twice as large as the crystal's primitive cell and folds its bands.", "HSE06 can open a false gap in a magnetic chalcogenide, pnictide or intermetallic compound of V, Cr, Fe, Co or Ni that is really a metal, or make a real gap far too wide: in one of our tests three times the measured one.", "The remaining notes are on the crystal's structure and ground state.", "r²SCAN's large moments can open a gap in a chalcogenide or pnictide of Fe, Co or Ni that is really a metal, as FeSe is, though a real gap may also be over twice as wide.", "r²SCAN can choose the wrong magnetic order, or give one to a crystal that really has none."], "caution": "The crystal's structure or ground state is in some doubt; see the notes after the results.", "structure": {"cell": {"a": 11.519, "b": 5.032, "c": 5.165, "beta": 114.03}, "sites": [["Ni", "2a", 0, 0, 0], ["Ni", "4c", 0.2476, 0.4577, 0.2177], ["Ge", "2b", 0, 0.4581, 0.5], ["S", "4c", 0.1174, 0.7131, 0.8791], ["S", "4c", 0.1372, 0.2006, 0.3948]], "relaxed_in": "r²SCAN", "starting_structure": "a calculated one from the Open Quantum Materials Database"}, "values": {"band_gap_eV": 1.01, "gap_type": "indirect", "least_direct_gap_eV": 1.06}, "ground_state": {"method": "r²SCAN", "program": "dft", "energy_above_hull_meV_per_atom": 54, "band_gap_eV": 0.13, "magnetic_order": "antiferromagnetic"}, "notes_on_the_results": {"notes": ["The remaining notes are on the crystal's structure and ground state.", "The crystal's relaxation began in space group I-42m with 8 atoms in the primitive cell, and didn't keep that symmetry.", "Against the structure on which the magnetic orders were first compared, the lowest one's relaxation strains the crystal by up to 2.9% and shifts atoms by up to 0.19 Å."]}, "run_times": {"this_property": ["HSE06 single point with band energies (16 atoms, 30 k-points, bands at 11 k-points, spin-polarised): 1.8 min on 16 vCPUs (AMD EPYC)."]}}